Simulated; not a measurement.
{"formula": "LiTlNpF6", "space_group": "P-31c", "property": "electric field gradients and quadrupole couplings", "method": {"name": "r²SCAN+U (U = 1 eV on Np)", "program": "dft", "known_error": "In our tests on 74 crystals, none a known magnet or with a U, 83 quadrupole couplings lay typically 10% from the measured ones, but small ones can be far off, and in four salts with nearly degenerate d orbitals Fe's Mössbauer splittings were mostly 1.6 to 3 times too large."}, "notes": ["The gradients are for atoms at rest. Vzz is the tensor's principal value of largest size. A coupling is the size of eQVzz/h, for the isotope's tabulated quadrupole moment Q (Stone, IAEA, INDC(NDS)-0833, 2021).", "Spin–orbit coupling is left out, which can move the gradients at and beside Tl and Np. In our tests it moved some heavy elements' by next to nothing, and Bi's in Bi₂Se₃ by over half.", "We haven't compared a gradient at Tl with measurement, so the known error doesn't cover it.", "The gradients are those of the magnetic state, whose order, uneven filling of the orbitals or slight distortion can give a site a gradient or an asymmetry that the structure's symmetry forbids. Where it makes a site's atoms differ, the largest is given. An NQR line leaves out the hyperfine field of that order, which would split it.", "The remaining notes are on the crystal's structure and ground state.", "The ground state's moments on neptunium are the spins alone, without the orbital moments that spin–orbit coupling brings. The real moments on neptunium, and their order, may be quite different, or they may vanish.", "With spin–orbit coupling a gap in r²SCAN+U is usually too narrow, so it needn't be nearer the real one than the gap without.", "r²SCAN+U can choose the wrong magnetic order, or give one to a crystal that really has none."], "caution": "The crystal's structure or ground state is in some doubt; see the notes after the results.", "structure": {"cell": {"a": 5.615, "c": 12.063}, "sites": [["Li", "2c", "1/3", "2/3", 0.25], ["Tl", "2b", 0, 0, 0], ["Np", "2d", "2/3", "1/3", 0.25], ["F", "12i", 0.0154, 0.3803, 0.1542]], "relaxed_in": "r²SCAN+U (U = 1 eV on Np)", "starting_structure": "a calculated one from the Alexandria database"}, "values": {"sites": {"Li": {"Vzz_1e21_V_per_m2": -0.073, "asymmetry": 0.0, "Vzz_axis": "along c", "isotope": "7Li", "quadrupole_coupling_size_MHz": 0.07, "highest_NQR_line_MHz": 0.035}, "Tl": {"Vzz_1e21_V_per_m2": -5.05, "asymmetry": 0.0}, "Np": {"Vzz_1e21_V_per_m2": null}, "F": {"Vzz_1e21_V_per_m2": 2.6, "asymmetry": 0.75}}}, "ground_state": {"method": "r²SCAN+U", "program": "dft", "energy_above_hull_meV_per_atom": 86, "magnetic_order": "ferromagnetic", "kind_of_order_is_decided_in_this_method": false}, "notes_on_the_results": {"notes": ["In 10²¹ V/m², Vzz comes out as +26.7 (asymmetry 0.00) at Np. That isn't given as a value, since the f shell may be partly filled, and this calculation can't be relied on for which of its orbitals are filled.", "The remaining notes are on the crystal's structure and ground state.", "The magnetic order is undecided, since the lowest states are too close to rank with confidence.", "The electrons with a U may settle in several states, and this is the lowest that a search found in this cell."]}, "run_times": {"this_property": ["r²SCAN+U single point with electric field gradients (18 atoms, 147 k-points, spin-polarised): 26 s on 16 vCPUs (Intel Xeon)."]}}